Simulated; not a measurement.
{"formula": "La2GeI2", "space_group": "R-3m", "property": "Seebeck coefficient against doping and temperature", "of": {"carriers": "holes"}, "method": {"name": "Boltzmann equation at a constant relaxation time, on r²SCAN's bands with spin–orbit coupling and without rVV10", "program": "The DFT code and BoltzTraP2 26.3.1", "known_error": "In our tests on 18 doped crystals with gaps under 1 eV in r²SCAN, it missed 76 measured coefficients by 24 μV/K in the median, and nine in ten by under 100. Our checks add no k-points between the lines that a note describes, so a value can occasionally be off by several times what they show, above all where many bands cross near an edge, as in a supercell."}, "notes": ["The undoped values hang on the gap, and the coefficient above all on the assumption that electrons and holes have the same relaxation time. At 300 K they hold only for a perfect crystal, since a real one's defects can outnumber so few carriers.", "Each mass is that of one parabolic band with as many holes and the same conductivity or Seebeck coefficient. Those are of the holes alone, and count the undoped crystal's own among them.", "While one sign of carrier conducts, the coefficient depends on how the relaxation time changes with energy, and not on its length. The second set of values has scattering in proportion to the density of states, which in doped crystals missed measurements by more, nearly always falling short, and sometimes had the wrong sign.", "Doping only moves the Fermi level in the static crystal's bands, which is crude at 10²¹ per cm³. Phonon drag and polarons are left out, and whether the crystal can be so doped or so heated isn't calculated."], "caution": "Some of these results are doubtful; see the notes after them.", "structure": {"cell": {"a": 4.47, "c": 32.493}, "sites": [["La", "6c", 0, 0, 0.3851], ["Ge", "3a", 0, 0, 0], ["I", "6c", 0, 0, 0.2183]], "relaxed_in": "r²SCAN+rVV10", "starting_structure": "a measured one from the Crystallography Open Database"}, "values": {"net_doping_per_cm3": [1e+18, 1e+19, 1e+20, 1e+21], "seebeck_coefficient_microvolt_per_K": {"300 K": [667, 471, 291, 131], "600 K": [-140, 458, 367, 173], "900 K": [-205, -133, 292, 192]}, "seebeck_coefficient_with_scattering_by_density_of_states_microvolt_per_K": {"300 K": [505, 310, 142, 78], "600 K": [-398, 244, 284, 140], "900 K": [-346, -327, 89, 168]}, "seebeck_coefficient_by_axis_microvolt_per_K": {"a": {"300 K": [669, 473, 293, 132], "600 K": [-145, 457, 368, 174], "900 K": [-207, -136, 291, 193]}, "c": {"300 K": [602, 407, 232, 72], "600 K": [448, 488, 304, 108], "900 K": [240, 295, 334, 155]}}, "conductivity_over_relaxation_time_1e18_per_ohm_m_s": {"300 K": [0.021, 0.21, 2.1, 20], "600 K": [0.11, 0.2, 1.7, 16], "900 K": [1.2, 1.1, 1.7, 13]}, "conductivity_over_relaxation_time_by_axis_1e18_per_ohm_m_s": {"a": {"300 K": [0.031, 0.31, 3.0, 29], "600 K": [0.16, 0.29, 2.6, 24], "900 K": [1.8, 1.6, 2.4, 20]}, "c": {"300 K": [0.0023, 0.022, 0.2, 1.3], "600 K": [0.003, 0.011, 0.1, 0.76], "900 K": [0.018, 0.021, 0.07, 0.54]}}, "undoped_seebeck_coefficient_microvolt_per_K": {"300 K": -486, "600 K": -273, "900 K": -212}, "undoped_seebeck_coefficient_with_scattering_by_density_of_states_microvolt_per_K": {"300 K": -526, "600 K": -457, "900 K": -348}, "undoped_seebeck_coefficient_by_axis_microvolt_per_K": {"a": {"300 K": -500, "600 K": -278, "900 K": -214}, "c": {"300 K": 704, "600 K": 369, "900 K": 233}}, "undoped_conductivity_over_relaxation_time_1e18_per_ohm_m_s": {"300 K": 0.00021, "600 K": 0.12, "900 K": 1.2}, "undoped_conductivity_over_relaxation_time_by_axis_1e18_per_ohm_m_s": {"a": {"300 K": 0.00031, "600 K": 0.18, "900 K": 1.8}, "c": {"300 K": 7.4e-06, "600 K": 0.0025, "900 K": 0.018}}, "undoped_carriers_of_each_sign_per_cm3": {"300 K": 2700000000000000.0, "600 K": 1.7e+18, "900 K": 1.9e+19}, "fermi_level_below_the_valence_band_top_eV": {"300 K": [-0.11, -0.05, 0.01, 0.1], "600 K": [-0.27, -0.19, -0.07, 0.07], "900 K": [-0.3, -0.28, -0.17, 0.02]}, "conductivity_mass_in_electron_masses": {"300 K": [1.3, 1.3, 1.4, 1.4], "600 K": [1.6, 1.6, 1.6, 1.7], "900 K": [2.0, 2.0, 2.0, 2.1]}, "seebeck_mass_in_electron_masses": {"300 K": [3.8, 3.9, 4.4, 5.1], "600 K": [4.0, 4.0, 4.0, 3.8], "900 K": [3.3, 3.3, 3.3, 3.0]}, "highest_power_factor_over_relaxation_time_1e10_W_per_m_K2_s": {"300 K": 34, "600 K": 48, "900 K": 49}, "doping_at_that_power_factor_per_cm3": {"300 K": 8e+20, "600 K": 9e+20, "900 K": 1e+21}, "seebeck_coefficient_at_that_power_factor_microvolt_per_K": {"300 K": 148, "600 K": 183, "900 K": 192}, "gap_of_these_bands_eV": 0.54}, "ground_state": {"method": "r²SCAN+rVV10", "program": "dft", "energy_above_hull_meV_per_atom": 0, "magnetic_order": "none"}, "notes_on_the_results": {"notes": ["The undoped crystal's own electrons and holes change the coefficient by 10 μV/K or more up to 10¹⁹ per cm³ at 600 K and up to 10²⁰ at 900 K, and the second set's often at heavier doping and lower temperature too. Those values, of which some even have their sign reversed, hang on the gap, and on giving electrons and holes the same relaxation time. r²SCAN usually makes a gap too narrow. HSE06 gives these bands a gap of 0.60 eV.", "The bands have a gap of 0.54 eV, against a gap of 0.62 eV without spin–orbit coupling. r²SCAN puts empty f bands too low and filled ones too high, so these results would be unreliable if the narrow f bands of La lay near a band edge, which this calculation doesn't tell.", "Within 0.3 eV of their top, the valence bands have maxima at Γ (one valley), at the zone-boundary point k = (0.5, 0, 0.5) (3 valleys, 0.06 eV lower) and at Γ (one valley, 0.10 eV lower). Here k is in the reciprocal axes of the conventional cell. Valleys with a barrier of under 15 meV between them count as one. Where two bands cross, the interpolation can make the crossing look like a valley.", "The sums count the calculated bands' states within 1.2 eV of the band edges, with BoltzTraP2's limit on the Fermi function's argument (fd._FD_XMAX) set to 60. For the second set, our script finds the mean squared velocity at each energy in bins of 0.005 meV, on up to eight randomly shifted k-meshes.", "BoltzTraP2 interpolated the bands from 1,187 k-points that symmetry leaves distinct, and misses further points near the edges by about 1 meV. The crystal's lattice planes lie up to 10.8 Å apart, so each k-point near a band edge was put on a line of 16 across the zone, at right angles to those planes. As a check, the sums were repeated with lines of half as many, and with a Fourier series that is smoother from one line to the next, each time with other random shifts. That changes the given tables of Seebeck coefficients and conductivities by 1% or less, with a coefficient's size taken as at least 86 μV/K and at most 500.", "The values without an axis are for grains of all orientations side by side. It can conduct under 5% as well along c as it does at best, so the coefficient there is of little use, and a few carriers of the other sign can set it.", "The highest power factor is sought among the dopings of 10¹⁷ to 10²¹ per cm³ that give the coefficient the carriers' own sign, and leave the Fermi level within 0.5 eV of the gap. At 900 K it is still rising at one of those limits.", "The remaining notes are on the crystal's structure and ground state.", "At its size, the gap in r²SCAN+rVV10 is typically 20 to 40% too narrow, by our tests, and can be under half the real one."]}, "run_times": {"this_property": ["r²SCAN single point, 2 runs (5 atoms): 6 s (50 k-points) and 8 s (338 k-points) on 4 vCPUs (AMD EPYC).", "r²SCAN single point with band energies, 2 runs (5 atoms, 121 k-points): 9 s (bands at 95 k-points) and 9 s (bands at 34 k-points) on 4 vCPUs (AMD EPYC).", "r²SCAN+SOC single point with band energies, 3 runs (5 atoms, 98 k-points): from 13 s (bands at 143 k-points) to 23 s (bands at 207 k-points) on 16 vCPUs, summing to 52 s.", "r²SCAN+SOC single point with band energies, 4 runs (5 atoms, 98 k-points): from 2.6 min to 3.2 min (both of those: bands at 208 k-points) on 4 vCPUs (Intel Xeon), summing to 11 min.", "BoltzTraP2, band interpolation and Boltzmann transport, 3 runs (5 atoms, 5 bands): from 11 s (599 irreducible k-points) to 15 s (1,187 irreducible k-points) on 4 vCPUs (AMD EPYC), summing to 38 s.", "BoltzTraP2, band interpolation and search for valleys (5 atoms, 5 bands, 360 irreducible k-points): 4 s on 4 vCPUs (AMD EPYC).", "Together these used 63 vCPU-minutes."]}}